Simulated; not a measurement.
{"formula": "ZnIn2O4", "space_group": "Fd-3m", "property": "point defect", "of": {"defect": "Mn on Zn's site"}, "method": {"name": "r²SCAN supercell at one k-point, searched from several starting structures in PBEsol, corrected for its size, and set against HSE06's band edges", "program": "VASP 6.6.1, with our DFT code for the band edges and the permittivity, and pydefect 0.10.1 for the correction", "known_error": "Twenty-nine levels of Ti to Cu, nearly all in tetrahedral semiconductors, were 0.2 eV from measured ones on average, but both in gaps of over 3.5 eV were 0.8 too high; formation energies were 0.5 eV off for Schottky and Frenkel pairs, nearly all in halides, and a like calculation of neutral oxygen vacancies was 0.8 eV off."}, "notes": ["The remaining notes are on the crystal's structure and ground state.", "The gap of an oxide of Zn, Cd, In or tetravalent Sn in r²SCAN is often half the real one."], "caution": "Some of these results are doubtful; see the notes after them.", "values": {"host_band_gap_eV": 2.95, "stable_charges": [3, 2, 1, 0], "further_charges_may_be_stable": true, "transition_levels": [{"charges": "+3/+2", "above_valence_band_eV": 0.99, "below_conduction_band_eV": 1.96}, {"charges": "+2/+1", "above_valence_band_eV": 1.18, "below_conduction_band_eV": 1.78}, {"charges": "+1/0", "above_valence_band_eV": 1.58, "below_conduction_band_eV": 1.37}], "formation_energy_with_fermi_level_at_valence_band_top_eV": {"+5": -2.93, "+3": -3.88, "+2": -2.9, "+1": -1.72, "0": -0.14}, "formation_energy_with_fermi_level_in_mid_gap_eV": -0.24, "growth_for_these_energies": {"favours_the_defect": "most", "chemical_potentials_from_elements_at_0_K_eV": {"Mn": -0.77, "Zn": -0.21}, "in_equilibrium_with": ["the phases into which the crystal would decompose, in its place", "solid In₂O₃ from the Materials Project", "solid ZnO from the Materials Project", "solid InO from Alexandria", "solid Mn₃O₄"]}, "unpaired_electrons": {"+3": 2, "+2": 3, "+1": 4, "0": 5}, "capture_of_a_carrier": {"charge_before": 0, "captures": "hole", "zero_phonon_line_eV": 1.58, "relaxation_energy_eV": null, "mean_phonon_energy_meV": null, "huang_rhys_factor": null, "classical_barrier_to_nonradiative_capture_eV": null, "emission_peak_if_radiative_eV": null, "emission_width_at_300_K_eV": null}}, "structure": {"origin_choice": 2, "cell": {"a": 8.925}, "sites": [["Zn", "8a", 0.125, 0.125, 0.125], ["In", "16d", 0.5, 0.5, 0.5], ["O", "32e", 0.256, 0.256, 0.256]], "relaxed_in": "r²SCAN", "starting_structure": "a calculated one from the Materials Project"}, "ground_state": {"method": "r²SCAN", "program": "our DFT code", "energy_above_hull_meV_per_atom": 33, "magnetic_order": "none"}, "notes_on_the_results": {"notes": ["Its formation energy is below zero at every Fermi level, so either the crystal takes up this defect in bulk, or a competing phase that would limit it isn't listed.", "Charges from +5 to −1 were calculated, in a supercell of 84 atoms whose images lie 10.9 Å apart. There, at one mean-value k-point, away from Γ, VASP relaxed 35 defect structures with PBEsol, and then, with r²SCAN, the best at each charge that the defect held. A relaxation stops, often at its first step in the second functional, once it is predicted to gain under 4 meV more in the first or 8 meV in the second, and that gain is counted. One that runs out of steps may have up to 50 meV left. The size correction (after Kumagai and Oba) uses a static permittivity of 10.5.", "Aligned by the mean electrostatic potential, HSE06's valence-band top lies 0.77 eV below r²SCAN's, and its conduction-band bottom 0.25 eV above r²SCAN's, whose gap is 1.93 eV with the supercell's settings. Unless it is said below, a deep level stays put while those edges move, so its depth changes by that edge's shift.", "At a charge of +3, with two unpaired electrons and 90% of the atoms' spin on one Mn, it has 4 O at 1.74 Å, where Zn had 4 O at 2.02 Å. At a charge of +2, with three unpaired electrons and 94% of the atoms' spin on one Mn, it has 4 O at 1.80 to 1.88 Å, where Zn had 4 O at 2.02 Å. At a charge of +1, with four unpaired electrons and 96% of the atoms' spin on one Mn, it has 4 O at 1.92 to 1.96 Å, where Zn had 4 O at 2.02 Å. At a charge of 0, with five unpaired electrons and 96% of the atoms' spin on one Mn, it has 4 O at 2.07 Å, where Zn had 4 O at 2.02 Å.", "These energies put the crystal 33 meV per atom above its competing phases of other formulas, so it is taken as level with them, which narrows the chemical potentials' range or fixes them.", "At a charge of 0 the defect can capture a hole from the valence-band top, which frees 1.58 eV. The energy that the atoms then give to phonons is uncertain, since before they move the captured carrier may lie partly in a band, so it isn't given, and nor is what follows from it. Any error in HSE06's gap passes into these energies. Transitions within Mn's own d or f shells weren't calculated. The hole is taken from its band's edge, though by this method it first traps itself in this crystal, by perhaps 0.20 eV, which would lower the zero-phonon line by as much.", "Where Mn has a partly filled d or f shell, its levels are less sure, since r²SCAN misplaces such a shell. At a charge of +5 a state with four unpaired electrons lay lowest in PBEsol, but had some of its charge in a band. So the one that was kept, with no unpaired electrons, may be an excited state, and that charge more stable than it seems.", "O₂ is taken as no richer than at 1000 K and 1 bar, and all else is at 0 K. Elemental Mn is taken as antiferromagnetic, body-centred cubic δ-Mn. That came out below α-Mn, the real form at room temperature, in the collinear magnetic orders that we calculated. With the Fermi level less than 1.72 eV above the valence-band top its energy is below zero, so it would form until it had pushed the Fermi level back.", "The size correction reaches 4.1 eV, so the energy at a charge of +5 and +3 is less sure. The charge +2 is stable by only 0.09 eV, which is within this method's error, so it may not be stable at all. Only the nearest neighbours are listed, so longer bonds may be left out. HSE06 often makes so wide a gap too narrow, by a few tenths of an eV or, in the widest, by over 2 eV, so levels may lie further from one edge or both than is given, and one just inside the true gap may be missed. The edges' error also passes into the formation energies of charged states, and of those with a shallow or localised carrier.", "The remaining notes are on the crystal's structure and ground state.", "Learned potentials relaxed some other structures of this formula and put them higher, and DFT didn't calculate them, so one may still be lower."]}, "run_times": {"this_property": ["Our DFT code, r²SCAN single point (14 atoms, 4×4×4 k-mesh): 4 s on 4 vCPUs (Intel Xeon 6975P-C).", "Our DFT code, HSE06 single point (14 atoms, 4×4×4 k-mesh): 18 s on 16 vCPUs (Intel Xeon).", "Our DFT code, r²SCAN single point with band energies (14 atoms, 5×5×5 k-mesh, bands at 4 k-points): 6 s on 4 vCPUs (Intel Xeon 6975P-C).", "Our DFT code, r²SCAN DFPT Γ-point phonons, permittivity and Born charges with their ground state (14 atoms, 5×5×5 k-mesh, further k-points of its own for the field's response): 2.7 min on 4 vCPUs (AMD EPYC).", "pydefect, finite-size charge corrections, 40 runs: 2 to 3 s each on 4 vCPUs (AMD EPYC), summing to 90 s.", "Its runs, timed or not, include those on the perfect crystal, and any on an element, but not those behind its hull of competing phases."]}}